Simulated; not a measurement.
{"formula": "NiFeTeO6", "space_group": "P4_2nm", "property": "dielectric response", "method": {"name": "PBEsol+U (U = 3.5 eV on Fe and 6.2 eV on Ni) perturbation theory, at 0 K, in its magnetic order", "program": "dft", "known_error": "In our tests of PBEsol on magnetic insulators, nearly all with a U, the electronic permittivity was typically 17% above the measured one (17 crystals, whose mean errors ran from 5 to 40%), and the static one typically 15% off, mostly too high, and at worst by about 43% (19, many measured at room temperature)."}, "notes": ["The values leave out spin–orbit coupling.", "The remaining notes are on the crystal's structure and ground state.", "In our tests on oxides, the gap in r²SCAN with a U missed measured ones by 0.5 eV on average, and was about as often too wide as too narrow.", "r²SCAN+U can choose the wrong magnetic order, or give one to a crystal that really has none."], "caution": "Some of these results are doubtful; see the notes after them.", "structure": {"cell": {"a": 4.607, "c": 8.942}, "sites": [["Ni", "2a", 0, 0, 0], ["Fe", "2a", 0, 0, 0.3323], ["Te", "2a", 0, 0, 0.665], ["O", "4c", 0.1914, 0.1914, 0.5043], ["O", "4c", 0.1893, 0.1893, 0.8325], ["O", "4c", 0.1991, 0.1991, 0.1667]], "relaxed_in": "r²SCAN+U (U = 2.4 eV on Ni and 2.5 eV on Fe)", "starting_structure": "a calculated one from the Alexandria database"}, "values": {"static_permittivity": null, "electronic_permittivity": null, "ionic_permittivity": null, "refractive_index": null, "principal_refractive_indices": null, "birefringence": null, "reflectance_below_the_gap": null, "electronic_polarisability_Å3_per_formula_unit": null, "static_permittivity_tensor": null, "electronic_permittivity_tensor": null, "born_charges_e": null, "infrared_active_frequencies_cm-1": null, "permittivity_that_each_adds": null, "other_optical_frequencies_cm-1": null, "highest_polar_longitudinal_frequency_cm-1": null}, "ground_state": {"method": "r²SCAN+U", "program": "dft", "energy_above_hull_meV_per_atom": 49, "magnetic_order": "antiferromagnetic", "kind_of_order_is_decided_in_this_method": false}, "notes_on_the_results": {"notes": ["In r²SCAN+U the gap is under 0.3 eV, so the crystal was relaxed again in PBEsol+U, with a U of 3.5 eV on Fe and 6.2 eV on Ni. These results are for that crystal, and the structure that is given is the one from which it began. The new cell is 0.6% larger, and its gap on the k-mesh is 0.09 eV.", "The numbers that follow are only as calculated, and are too unsure to count as results. In PBEsol+U the gap is only 0.06 eV, under our limit of 0.1 eV, below which the response to a field may not be converged.", "The k-mesh may be coarse for the vibrations. It wasn't refined further, since a small error in their forces would change the static permittivity by under 4%.", "Electronic permittivity ε∞, with the ions held: 55.39 in the plane of a and b and 34.21 along c, with a mean of 48.33. Well below the gap and above the vibrations, the mean gives a refractive index of 6.952, and the birefringence is 1.594, with the lower index for a field along c. The least direct gap is only 0.28 eV in PBEsol+U, whose gaps are usually too narrow, so the electronic permittivity and the figures that grow with it may be too large. In our tests r²SCAN's ε∞ was 7% above measurement in GaAs, but 29% in Cu₂O, whose band edge has d states.", "Born charges in e, as means over directions: Ni +1.01 (principal values +0.08, +0.42 and +2.55), Fe +3.98 (principal values +2.44, +3.26 and +6.25), Te +7.24 (principal values +2.00, +7.84 and +11.90), O1 −2.33 (principal values −4.62, −1.65 and −0.73), O2 −1.81 (principal values −3.53, −1.07 and −0.84), O3 −1.97 (principal values −3.71, −1.46 and −0.75). For a shift and a field along c they are +0.42, +6.25, +11.90, −4.43, −3.37 and −1.49.", "Static permittivity, with the ions free and the cell held: 62.9 in the plane of a and b and 52.7 along c, with a mean of 59.5. Of the 11.2 that the ions add to the mean permittivity, 4.17 comes from the vibration at 434 cm⁻¹ (kinetic energy 78% O), 1.21 from that at 288 cm⁻¹ (66% Ni and 27% Te) and 1.00 from that at 552 cm⁻¹ (93% O). The lowest vibration that adds 0.1 or more is at 155 cm⁻¹ (53% Ni, 28% Fe and 16% O), and adds 0.86. The polar vibrations' mean frequency, weighted by what each adds and taken over inverse squares, is 305 cm⁻¹.", "Optical vibrations at Γ, without the longitudinal shift, run from 112 to 708 cm⁻¹, and number 51. The lowest optical vibration's kinetic energy is 62% Te, 22% Fe and 14% O, and the highest one's 97% O. With the field that a long polar wave brings, the polar vibrations reach 702 cm⁻¹ at most, so the highest frequency is still the 708 of one that isn't polar.", "The remaining notes are on the crystal's structure and ground state.", "The ground state's band edges weren't searched for again with spin–orbit coupling, so its gap with that may be too wide."]}, "run_times": {"this_property": ["PBEsol+U single point, 2 runs (36 atoms, 32 k-points, spin-polarised): 18 to 48 s each on 4 vCPUs (Intel Xeon).", "PBEsol+U single point (36 atoms, 243 k-points, spin-polarised): 35 s on 16 vCPUs (Intel Xeon).", "PBEsol+U search for the lowest filling of the orbitals (36 atoms, 9 k-points, spin-polarised, light settings): 32 s on 4 vCPUs (Intel Xeon).", "PBEsol+U relaxation, 2 runs (36 atoms, spin-polarised): 29 s (75 k-points, 7 steps) and 34 s (100 k-points, 4 steps) on 16 vCPUs (Intel Xeon).", "PBEsol+U single point with band energies, 3 runs (36 atoms, 243 k-points, spin-polarised): from 49 s (bands at 29 k-points) to 2.1 min (bands at 66 k-points) on 16 vCPUs (Intel Xeon), summing to 4.8 min.", "PBEsol+U DFPT Γ-point phonons, permittivity and Born charges with their ground state (36 atoms, 100 k-points, 300-point k-mesh for the density and further k-points of its own for the field's response, spin-polarised): 10 min on 32 vCPUs (Intel Xeon).", "Together these used 7.3 vCPU-hours."]}}